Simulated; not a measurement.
{"formula": "NiBi2", "space_group": "C2/m", "property": "electron–phonon coupling and superconductivity", "method": {"name": "Harmonic phonons and their coupling to the electrons by linear response in r²SCAN, without spin–orbit coupling, and then the isotropic Eliashberg equations, with an assumed μ* of 0.13, the conventional value (arXiv:cond-mat/9604124), which we take at the phonons' root mean square energy", "program": "dft", "known_error": "In our tests on 39 superconductors it gave 0.3 to 5.5 times the measured transition temperature, and typically 1.3 times, on 20 its λ was typically 1.5 times the value inferred from experiment, and a few metals that hardly superconduct, or don't, got transitions of up to 12 K."}, "notes": ["The mesh of phonons stands for a supercell 11 Å wide. The electrons' smearing of 0.4 eV, with which the phonons were calculated, can hide a weak charge-density wave. For the sums over the Fermi surface, the phonons and their coupling were interpolated onto a much denser mesh.", "Spin–orbit coupling is left out, which may matter with Bi.", "In our test, V and two compounds of Ni got three to five times their measured transitions, and other crystals that are rich in V, Cr or Ni may too.", "Our own script gets the gap at 0 K, which is Δ and not 2Δ, from the isotropic transition by Mitrović's fit, the coherence length from that gap, and the penetration depth from λ and the plasma energy, as means over directions for a crystal without defects.", "The remaining notes are on the crystal's structure and ground state.", "The measured crystal that matches it was made under high pressure, and may be only metastable at normal pressure.", "A real form can lie above another if it is made at high pressure or temperature. DFT can also misrank two forms, as r²SCAN puts rutile above anatase, and hcp Co above bcc."], "caution": "Some of these results are doubtful; see the notes after them.", "values": {"electron_phonon_coupling_lambda": 0.52, "lambda_by_the_element_that_moves": {"Ni": 0.1, "Bi": 0.42}, "three_lowest_branches_share_of_lambda_percent": 27, "most_strongly_coupled_share_of_the_zone_that_gives_half_of_lambda_percent": 44, "superconducting_temperature_K": 0.74, "superconducting_temperature_at_other_mu_star_K": {"0.10": 1.2, "0.16": 0.4}, "superconducting_temperature_anisotropic_K": 0.84, "superconducting_temperature_by_mcmillans_formula_K": 0.85, "superconducting_temperature_by_allen_and_dynes_formula_K": 0.86, "superconducting_gap_meV": 0.11, "london_penetration_depth_nm": 59, "coherence_length_nm": 720, "sommerfeld_coefficient_with_phonon_enhancement_mJ_per_K2_per_mol_of_formula_units": 5.0, "states_of_both_spins_at_fermi_level_per_eV_per_atom": 0.46, "plasma_energy_eV": 4.2, "root_mean_square_fermi_speed_1e6_m_per_s": 0.59, "coupling_weighted_logarithmic_mean_phonon_energy_meV": 8.0, "coupling_weighted_root_mean_square_phonon_energy_meV": 10, "lambda_times_mean_square_phonon_energy_meV2": 55, "phonon_energy_below_which_half_of_lambda_lies_meV": 7.9, "highest_phonon_energy_meV": 26}, "structure": {"cell": {"a": 13.041, "b": 4.059, "c": 5.555, "beta": 100.12}, "sites": [["Ni", "4i", 0.2307, 0, 0.3506], ["Bi", "4i", 0.1632, 0, 0.8194], ["Bi", "4i", 0.4099, 0, 0.6897]], "relaxed_in": "r²SCAN", "starting_structure": "a measured one from the Crystallography Open Database"}, "ground_state": {"method": "r²SCAN", "program": "dft", "energy_above_hull_meV_per_atom": 21, "magnetic_order": "none"}, "notes_on_the_results": {"notes": ["The anisotropic transition temperature is from equations that let the gap vary over the Fermi surface, and follow the density of states away from the Fermi level. At a quarter of that temperature, the middle 90% of the states at the Fermi level have gaps of 0.080 to 0.155 meV, a spread of 62% of their mean. With a transition under 1 K, that spread is unsure, and isn't among the values.", "With an eighth of the points on the mesh for the Fermi surface, λ comes out within 1%, and the transition within 0.1 K. The full mesh's density of states is within 3% of the converged one. The phonons' own mesh wasn't refined. The phonons were calculated directly at none of the wavevectors that would double the primitive cell, so an instability there could be missed.", "The remaining notes are on the crystal's structure and ground state.", "Another structure of this formula, one built by analogy with a form of NiSb₂, in space group Pnnm, lies 7 meV per atom below the crystal."]}, "run_times": {"this_property": ["r²SCAN single point (6 atoms, 72 k-points): 12 s on 4 vCPUs (Intel Xeon).", "r²SCAN relaxation, 2 runs (6 atoms): 6 s (270 k-points, 5 steps) and 20 s (588 k-points, 4 steps) on 16 vCPUs.", "r²SCAN DFPT electron–phonon coupling with its ground state, Boltzmann resistivity and Eliashberg equations (6 atoms, 243 k-points, 9-point q-mesh, 4,608-point fine k- and q-mesh): 28 min on 60 vCPUs (AMD EPYC).", "Together these used 28 vCPU-hours."]}}